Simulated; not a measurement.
{"formula": "Sr2AlNbO6", "space_group": "Fm-3m", "property": "point defect", "of": {"defect": "interstitial H"}, "method": {"name": "HSE06 supercell at one k-point, with the atoms held where r²SCAN left them after a search in PBEsol, and corrected for its size", "program": "VASP 6.6.1, with our DFT code for the band gap and the permittivities, and pydefect 0.10.1 for the correction"}, "notes": ["Charges from +1 to −1 were calculated, in a supercell of 60 atoms whose images lie 9.5 Å apart. There, at one mean-value k-point, away from Γ, VASP relaxed ten defect structures with PBEsol, and then, with r²SCAN, the best at each charge that the defect held. A relaxation stops, often at its first step in the second functional, once it is predicted to gain under 4 meV more in the first or 8 meV in the second, and that gain is counted. One that runs out of steps may have up to 50 meV left. The size correction (after Kumagai and Oba) uses a static permittivity of 26.", "Only its likeliest places were calculated, so a lower one may have been missed. Only the nearest neighbours are listed, so longer bonds may be left out.", "In such a compound of Nb, HSE06's gap may be too wide as well as too narrow, and the levels' depths err with it.", "The remaining notes are on the crystal's structure and ground state.", "In a wide-gap oxide of Ti, V, Nb, Ta, Mo or W, the gap in r²SCAN is typically 0 to 15% below the measured edge of absorption, by our tests."], "values": {"host_band_gap_eV": 4.51, "stable_charges": [1, -1], "further_charges_may_be_stable": true, "transition_levels": [{"charges": "+1/-1", "above_valence_band_eV": 3.83, "below_conduction_band_eV": 0.69}]}, "structure": {"cell": {"a": 7.788}, "sites": [["Sr", "8c", 0.25, 0.25, 0.25], ["Al", "4a", 0, 0, 0], ["Nb", "4b", 0.5, 0.5, 0.5], ["O", "24e", 0.2455, 0, 0]], "relaxed_in": "r²SCAN", "starting_structure": "a calculated one from the Materials Cloud three-dimensional crystals database, as copied in the data set Massive Atomic Diversity"}, "ground_state": {"method": "r²SCAN", "program": "our DFT code", "energy_above_hull_meV_per_atom": 0, "magnetic_order": "none"}, "notes_on_the_results": {"notes": ["VASP then ran HSE06 on three of the defect's structures and on the perfect cell, with the atoms held. Those are the states that were stable in r²SCAN or might become so, and the hybrid hasn't tested any other charge. The valence-band top is the perfect cell's highest level, moved by r²SCAN's step from its k-point to the true top, and the gap of 4.5 eV is HSE06's by our DFT code.", "As the Fermi level rises through the gap, the defect's charge goes from +1 to −1. (+1/−1) lies 3.83 eV above the valence-band top and 0.69 eV below the conduction-band bottom. It takes more than one electron at once, but there the charge 0 lies 0.10 eV higher, so near that a negative U isn't shown.", "Counting from the valence-band top, the study from r²SCAN's energies, in the same gap, has (+1/0) at 3.71 eV; (0/−1) at 3.89 eV. That study's energy at a charge of 0 isn't plain r²SCAN's, whose self-interaction tends to spread a carrier. The trapped electron's energy is taken from its orbital, as calculated in the same structure without that carrier.", "At a charge of +1, it has 1 O at 1.01 Å. At a charge of −1, it has 1 Nb at 1.76 Å, 2 O at 2.02 Å and 2 Sr at 2.25 Å.", "With self-interaction taken out, the study in r²SCAN traps an electron 0.81 eV from the conduction-band bottom, at a charge of 0. Methods can differ by half an eV or more on such a carrier, even on one structure."], "on_the_method": {"known_error": "This sort of defect wasn't checked systematically, but donors' levels deeper than 0.1 eV were 0.3 eV from measured ones on average, and anion vacancies' 0.5 eV."}}, "run_times": {"this_property": ["Our DFT code, r²SCAN single point (10 atoms, 4×4×4 k-mesh): 4 s on 4 vCPUs (Intel Xeon 6975P-C).", "Our DFT code, HSE06 single point (10 atoms, 4×4×4 k-mesh): 8 s on 16 vCPUs (Intel Xeon).", "Our DFT code, r²SCAN single point with band energies (10 atoms, 6×6×6 k-mesh, bands at 4 k-points): 6 s on 4 vCPUs (Intel Xeon 6975P-C).", "Our DFT code, r²SCAN DFPT Γ-point phonons, permittivity and Born charges with their ground state (10 atoms, 4×4×4 k-mesh, further k-points of its own for the field's response): 24 s on 4 vCPUs (AMD EPYC).", "pydefect, finite-size charge corrections, 16 runs: 2 to 3 s each on 4 vCPUs (AMD EPYC), summing to 34 s.", "Its runs, timed or not, include those on the perfect crystal, and the semilocal search for the defect's structures."]}}